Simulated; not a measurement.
{"formula": "Cs2(AsF6)F2", "space_group": "C2/m", "property": "relaxed structure and formation energy", "method": {"name": "r²SCAN", "program": "dft", "known_error": "On oxides and halides in our tests, it missed measured formation enthalpies by 0.07 eV per atom and volumes by 1% on average. Its competing phases and elements may have used any of our builds. Put on one zero, their energies agreed within 0.13 meV per atom in nine of ten, but about one magnetic run in fifty ended in another state."}, "notes": ["A learned potential took the relaxation's first steps, and DFT finished it. No distortion of lower symmetry was looked for, except any that an order of spins or orbitals brings, so the crystal may be unstable against one.", "The hull is built from a list of measured and predicted phases of these elements, in the same method. Most of those were relaxed by a learned potential and then loosely by DFT, which in a few left the potential's cell as it was.", "A label such as F1 counts that element's sites, in the structure's order.", "The formation energy is relative to bcc Cs, black As (not its usual form) and F₂ molecules.", "Our list of phases has no other structure of this formula, so none was compared.", "Where the moments lie on non-metals, the gap in r²SCAN can be far narrower than a hybrid functional's.", "r²SCAN can choose the wrong magnetic order, or give one to a crystal that really has none."], "caution": "Some of these results are doubtful; see the notes after them.", "values": {"formation_energy_eV_per_atom": -2.45, "energy_above_hull_meV_per_atom": 47, "cohesive_energy_eV_per_atom": 3.47, "band_gap_eV": 2.44, "gap_is_direct": true, "least_direct_gap_eV": 2.44, "density_g_per_cm3": 3.34, "volume_Å3_per_atom": 22.3, "magnetic_order": "ferromagnetic", "kind_of_order_is_decided_in_this_method": false, "net_moment_μB_per_formula_unit": 1.0, "dimensions_of_bonding": 3, "is_polar": false, "nearest_neighbours_Å": {"As–F": 1.73, "F–F": 1.97, "Cs–F": 2.92}, "neighbours": {"Cs": "8 F at 2.92 to 3.20 Å", "As": "6 F (2 at 1.73 and 4 at 1.75 Å) [AsF₆ octahedron]", "F1": "1 As at 1.73 Å and 1 Cs at 3.03 Å", "F2": "1 F at 1.97 Å and 3 Cs (1 at 2.92 and 2 at 2.93 Å)", "F3": "1 As at 1.75 Å and 2 Cs at 3.13 and 3.20 Å"}, "lowest_mixture_of_other_formulas": [{"formula": "CsAsF6", "space_group": "R-3", "share_of_atoms": 0.727, "formation_energy_eV_per_atom": -2.666, "structure_is_from": "the Materials Project"}, {"formula": "CsF2", "space_group": "I4/mmm", "share_of_atoms": 0.273, "formation_energy_eV_per_atom": -2.049, "structure_is_from": "Alexandria"}], "energy_above_that_mixture_meV_per_atom": 47}, "structure": {"cell": {"a": 11.879, "b": 8.474, "c": 5.292, "beta": 112.93}, "sites": [["Cs", "4i", 0.3221, 0, 0.7124], ["As", "2a", 0, 0, 0], ["F", "4i", 0.0833, 0, 0.7952], ["F", "4i", 0.4357, 0, 0.3129], ["F", "8j", 0.0967, 0.1453, 0.2065]], "relaxed_in": "r²SCAN", "before_relaxation": {"source": "a guess, made by putting other elements into a known structure and scaling its cell", "space_group": "C2/m", "cell": {"a": 12.008, "b": 8.624, "c": 5.295, "beta": 112.52}, "sites": [["Cs", "4i", 0.3265, 0, 0.7107], ["As", "2a", 0, 0, 0], ["F", "4i", 0.0923, 0, 0.7833], ["F", "4i", 0.4366, 0, 0.3127], ["F", "8j", 0.1033, 0.154, 0.223]]}}, "notes_on_the_results": {"notes": ["The lowest orders that were compared lie within 1 meV per magnetic atom of each other, so in this method the crystal would order only below about 10 K, if at all, unless other pairs of spins couple more strongly.", "The magnetic order is undecided, since the lowest states are too close to rank with confidence.", "The band gap is direct, at the zone-boundary point k = (0.5, 0.5, 0). Both edges of the gap belong to the minority spin. The valence bands are as high at Γ, to within 0.01 eV. Here k is in the reciprocal axes of the conventional cell."]}, "run_times": {"relaxation_and_ground_state": ["The learned potential PET-MAD, first guess at the structure, which DFT may not use (11 atoms): 17 s on 4 vCPUs (AMD EPYC).", "r²SCAN single point, 8 runs: from 9 s (11 atoms, 36 k-points, light settings) to 26 s (22 atoms, 18 k-points, spin-polarised, light settings) on 4 vCPUs (Intel Xeon), summing to 2.3 min.", "r²SCAN single point, 11 runs (spin-polarised): from 7 s (22 atoms, 30 k-points, light settings) to 63 s (22 atoms, 96 k-points) on 16 vCPUs (Intel Xeon), summing to 2.8 min.", "r²SCAN relaxation (11 atoms, 36 k-points, spin-polarised, 7 steps): 7 s on 16 vCPUs (Intel Xeon).", "r²SCAN single point (11 atoms, 36 k-points, spin-polarised, light settings): 42 s on 4 vCPUs (Intel Xeon).", "r²SCAN single point with band energies, 2 runs (11 atoms, 192 k-points, spin-polarised): 24 s (bands at 47 k-points) and 45 s (bands at 89 k-points) on 16 vCPUs (Intel Xeon).", "Together these used 78 vCPU-minutes."]}}